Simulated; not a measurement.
{"formula": "Y2(CN2)3", "space_group": "C2/m", "property": "point defect", "of": {"defect": "O on N's site", "site": ["N", "4i", 0.0118, 0, 0.2354]}, "method": {"name": "DD-RSH-CAM supercell at one k-point, with the atoms held where r²SCAN left them after a search in PBEsol, and corrected for its size", "program": "VASP 6.6.1, with our DFT code for the band gap and the permittivities, and pydefect 0.10.1 for the correction", "known_error": "Seventeen donors' levels were 0.19 eV from measured ones on average, but the six deeper than 0.1 eV were 0.4 off and the worst 1.7."}, "notes": ["Only the nearest neighbours are listed, so longer bonds may be left out.", "The remaining notes are on the crystal's structure and ground state.", "The gap in r²SCAN is typically 20 to 30% too narrow, by our tests."], "caution": "Some of these results are doubtful; see the notes after them.", "values": {"host_band_gap_eV": 4.54, "stable_charges": [1, -1], "transition_levels": [{"charges": "+1/-1", "above_valence_band_eV": 3.72, "below_conduction_band_eV": 0.81}]}, "structure": {"cell": {"a": 14.299, "b": 3.779, "c": 5.22, "beta": 95.95}, "sites": [["Y", "4i", 0.1342, 0, 0.5704], ["C", "2a", 0, 0, 0], ["C", "4i", 0.3284, 0, 0.9057], ["N", "4i", 0.0118, 0, 0.2354], ["N", "4i", 0.31, 0, 0.6682], ["N", "4i", 0.3434, 0, 0.1377]], "relaxed_in": "r²SCAN", "starting_structure": "a calculated one from the Materials Cloud three-dimensional crystals database, as copied in the data set Massive Atomic Diversity"}, "ground_state": {"method": "r²SCAN", "program": "our DFT code", "energy_above_hull_meV_per_atom": 0, "magnetic_order": "none"}, "notes_on_the_results": {"notes": ["Charges from +1 to −1 were calculated, in a supercell of 66 atoms whose images lie 10.1 Å apart. There, at one mean-value k-point, away from Γ, VASP relaxed ten defect structures with PBEsol, and then, with r²SCAN, the best at each charge that the defect held. A relaxation stops, often at its first step in the second functional, once it is predicted to gain under 4 meV more in the first or 8 meV in the second, and that gain is counted. One that runs out of steps may have up to 50 meV left. The size correction (after Kumagai and Oba) uses a static permittivity of 7.9 to 15.9 by axis. Of three sites it is on the one that is lowest at a charge of +1, by 0.31 and 0.31 eV in PBEsol. Its other charges were started only there, and on another site its levels may differ.", "VASP then ran DD-RSH-CAM on three of the defect's structures and on the perfect cell, with the atoms held. Those are the states that were stable in r²SCAN or might become so, and the hybrid hasn't tested any other charge. The valence-band top is the perfect cell's highest level, moved by r²SCAN's step from its k-point to the true top, and the gap of 4.5 eV is DD-RSH-CAM's by our DFT code. DD-RSH-CAM's share of exact exchange falls from 100% at short range to 24% at long range, which is the inverse of the crystal's electronic permittivity, and is half way between at 0.3 Å.", "As the Fermi level rises through the gap, the defect's charge goes from +1 to −1. (+1/−1) lies 3.72 eV above the valence-band top and 0.81 eV below the conduction-band bottom. It takes more than one electron at once (negative U), and there the charge 0 lies 0.22 eV higher.", "Counting from the valence-band top, the study from r²SCAN's energies, in HSE06's gap of 3.6 eV, has (+1/−1) at 2.91 eV. That puts (+1/−1) 0.66 eV below HSE06's conduction-band bottom.", "At a charge of +1, it has 1 C at 1.22 Å, where N had 1 C at 1.22 Å. At a charge of −1, it has 2 Y at 2.02 to 2.08 Å and 1 C at 2.22 Å, where N had 1 C at 1.22 Å, and lies 0.6 Å off the site, and one C atom has moved 0.9 Å away from the defect's site.", "At a charge of −1, DD-RSH-CAM leaves a force of 1.3 eV/Å, net of any in the perfect cell, on an atom, so that state might gain up to some tenths of an eV by relaxing."]}, "run_times": {"this_property": ["Our DFT code, r²SCAN DFPT permittivity and Born charges with their ground state (11 atoms, 135 k-points, further k-points of its own for the field's response): 9 s on 16 vCPUs (Intel Xeon).", "Our DFT code, RPA@r²SCAN dielectric matrix at one q-point with its ground state (11 atoms, 6 k-points, 1,259 empty bands, 150 eV screening cutoff): 17 s on 16 vCPUs (AMD EPYC).", "Our DFT code, DD-RSH-CAM single point (11 atoms, 72 k-points): 26 s on 16 vCPUs (AMD EPYC).", "Our DFT code, DD-RSH-CAM's screened stand-in single point with band energies (11 atoms, 72 k-points, bands at 3 k-points): 58 s on 16 vCPUs (AMD EPYC).", "Our DFT code, r²SCAN single point (11 atoms, 72 k-points): 6 s on 4 vCPUs (Intel Xeon).", "Our DFT code, HSE06 single point with band energies (11 atoms, 72 k-points, bands at 3 k-points): 37 s on 16 vCPUs (AMD EPYC).", "Our DFT code, r²SCAN single point with band energies (11 atoms, 162 k-points, bands at 4 k-points): 8 s on 4 vCPUs (AMD EPYC).", "Our DFT code, r²SCAN DFPT Γ-point phonons, permittivity and Born charges with their ground state (11 atoms, 135 k-points, further k-points of its own for the field's response): 19 s on 16 vCPUs (AMD EPYC).", "pydefect, finite-size charge corrections, 11 runs: 2 to 3 s each on 4 vCPUs, summing to 24 s.", "Its runs, timed or not, include those on the perfect crystal, and the semilocal search for the defect's structures."]}}